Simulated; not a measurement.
{"formula": "Zn2Te3O8", "space_group": "C2/c", "property": "Raman spectrum", "method": {"name": "harmonic modes at Γ, from force constants, Born charges and Raman tensors by perturbation theory in r²SCAN, with Placzek's formula for a powder's areas at 532 nm and 300 K, off resonance", "program": "The DFT code, with our own scripts for the modes, their symmetries and their areas", "known_error": "In our tests on 40 insulators, half of 110 measured Raman lines were met within 1.4%, and nine in ten within 7%; the line of largest area was the one that is measured strongest in 8 of 10 crystals (whose spectra we took from memory), and no efficiency was set against a measured one."}, "notes": ["Strongest means of largest area. Widths aren't calculated, and a narrow line may stand taller.", "Only a few kinds of bond are examined in naming a mode's motion, so it may also stretch others.", "The values leave out spin–orbit coupling.", "The remaining notes are on the crystal's structure and ground state.", "The gap in r²SCAN is typically 20 to 30% too narrow, by our tests."], "values": {"lines_allowed_by_symmetry": 39, "strongest_line_cm-1": 718, "strongest_line_percent_of_area": 30, "strongest_line_efficiency_1e-9_per_cm_per_sr": 500, "total_efficiency_1e-9_per_cm_per_sr": 1700, "lines": [{"frequency_cm-1": 46, "symmetry": "Ag", "area_percent_of_strongest": null, "kinetic_energy_and_motion": "Te 54%, Zn 26%, O 21%"}, {"frequency_cm-1": 59, "symmetry": "Bg", "area_percent_of_strongest": 12, "kinetic_energy_and_motion": "Te 46%, Zn 32%, O 22%"}, {"frequency_cm-1": 79, "symmetry": "Bg", "area_percent_of_strongest": 7, "kinetic_energy_and_motion": "Te 77%"}, {"frequency_cm-1": 91, "symmetry": "Bg", "area_percent_of_strongest": 3, "kinetic_energy_and_motion": "Te 59%, Zn 30%"}, {"frequency_cm-1": 106, "symmetry": "Ag", "area_percent_of_strongest": 21, "kinetic_energy_and_motion": "Te 47%, Zn 41%"}, {"frequency_cm-1": 111, "symmetry": "Ag", "area_percent_of_strongest": 5, "kinetic_energy_and_motion": "Te 38%, Zn 36%, O 26%"}, {"frequency_cm-1": 118, "symmetry": "Bg", "area_percent_of_strongest": 1, "kinetic_energy_and_motion": "Te 65%, O 32%"}, {"frequency_cm-1": 126, "symmetry": "Bg", "area_percent_of_strongest": 2, "kinetic_energy_and_motion": "Zn 42%, O 33%, Te 25%"}, {"frequency_cm-1": 128, "symmetry": "Ag", "area_percent_of_strongest": 17, "kinetic_energy_and_motion": "Te 46%, Zn 33%, O 21%"}, {"frequency_cm-1": 149, "symmetry": "Bg", "area_percent_of_strongest": 2, "kinetic_energy_and_motion": "O 59%, Zn 21%, Te 19%"}, {"frequency_cm-1": 170, "symmetry": "Bg", "area_percent_of_strongest": "<1", "kinetic_energy_and_motion": "O 43%, Te 36%, Zn 20%"}, {"frequency_cm-1": 179, "symmetry": "Ag", "area_percent_of_strongest": 2, "kinetic_energy_and_motion": "Zn 61%, O 29%"}, {"frequency_cm-1": 184, "symmetry": "Ag", "area_percent_of_strongest": 14, "kinetic_energy_and_motion": "Te 46%, Zn 30%, O 25%"}, {"frequency_cm-1": 191, "symmetry": "Ag", "area_percent_of_strongest": 5, "kinetic_energy_and_motion": "Te 70%, O 18%"}, {"frequency_cm-1": 218, "symmetry": "Bg", "area_percent_of_strongest": "<1", "kinetic_energy_and_motion": "Zn 68%, Te 21%"}, {"frequency_cm-1": 236, "symmetry": "Ag", "area_percent_of_strongest": 2, "kinetic_energy_and_motion": "O 58%, Zn 28%"}, {"frequency_cm-1": 238, "symmetry": "Bg", "area_percent_of_strongest": 2, "kinetic_energy_and_motion": "Zn 46%, Te 41%"}, {"frequency_cm-1": 243, "symmetry": "Bg", "area_percent_of_strongest": "<1", "kinetic_energy_and_motion": "O 71%, Te 23%"}, {"frequency_cm-1": 259, "symmetry": "Ag", "area_percent_of_strongest": "<1", "kinetic_energy_and_motion": "O 69%, Zn 19%"}, {"frequency_cm-1": 285, "symmetry": "Bg", "area_percent_of_strongest": 2, "kinetic_energy_and_motion": "O 81%, Te 15%"}, {"frequency_cm-1": 287, "symmetry": "Ag", "area_percent_of_strongest": 8, "kinetic_energy_and_motion": "O 90%"}, {"frequency_cm-1": 300, "symmetry": "Ag", "area_percent_of_strongest": 10, "kinetic_energy_and_motion": "O 80%"}, {"frequency_cm-1": 301, "symmetry": "Bg", "area_percent_of_strongest": 2, "kinetic_energy_and_motion": "O 81%, Te 15%"}, {"frequency_cm-1": 341, "symmetry": "Bg", "area_percent_of_strongest": "<1", "kinetic_energy_and_motion": "O 81%, Te 16%; stretches Zn–O and Te–O"}, {"frequency_cm-1": 344, "symmetry": "Ag", "area_percent_of_strongest": 39, "kinetic_energy_and_motion": "O 91%; stretches Zn–O"}, {"frequency_cm-1": 411, "symmetry": "Ag", "area_percent_of_strongest": 5, "kinetic_energy_and_motion": "O 91%"}, {"frequency_cm-1": 421, "symmetry": "Bg", "area_percent_of_strongest": "<1", "kinetic_energy_and_motion": "O 88%; stretches Zn–O"}, {"frequency_cm-1": 484, "symmetry": "Ag", "area_percent_of_strongest": 2, "kinetic_energy_and_motion": "O 96%; stretches Zn–O"}, {"frequency_cm-1": 510, "symmetry": "Bg", "area_percent_of_strongest": "<1", "kinetic_energy_and_motion": "O 95%; stretches Zn–O"}, {"frequency_cm-1": 533, "symmetry": "Ag", "area_percent_of_strongest": 8, "kinetic_energy_and_motion": "O 96%; stretches Zn–O"}, {"frequency_cm-1": 545, "symmetry": "Bg", "area_percent_of_strongest": 1, "kinetic_energy_and_motion": "O 96%; stretches Zn–O"}, {"frequency_cm-1": 574, "symmetry": "Bg", "area_percent_of_strongest": 2, "kinetic_energy_and_motion": "O 96%; stretches Te–O"}, {"frequency_cm-1": 632, "symmetry": "Ag", "area_percent_of_strongest": 6, "kinetic_energy_and_motion": "O 97%; stretches Te–O"}, {"frequency_cm-1": 637, "symmetry": "Bg", "area_percent_of_strongest": 2, "kinetic_energy_and_motion": "O 93%; stretches Te–O"}, {"frequency_cm-1": 640, "symmetry": "Ag", "area_percent_of_strongest": 25, "kinetic_energy_and_motion": "O 94%; stretches Te–O"}, {"frequency_cm-1": 686, "symmetry": "Bg", "area_percent_of_strongest": 2, "kinetic_energy_and_motion": "O 93%; stretches Te–O"}, {"frequency_cm-1": 718, "symmetry": "Ag", "area_percent_of_strongest": 100, "kinetic_energy_and_motion": "O 93%; stretches Te–O"}, {"frequency_cm-1": 743, "symmetry": "Ag", "area_percent_of_strongest": 16, "kinetic_energy_and_motion": "O 93%; stretches Te–O"}, {"frequency_cm-1": 751, "symmetry": "Bg", "area_percent_of_strongest": 9, "kinetic_energy_and_motion": "O 90%; stretches Te–O"}], "optical_modes_by_where_symmetry_allows_them": {"Raman": "19Ag + 20Bg", "infrared": "18Au + 18Bu"}, "mean_electronic_permittivity": 4.06}, "structure": {"cell": {"a": 12.696, "b": 5.192, "c": 11.833, "beta": 99.71}, "sites": [["Zn", "8f", 0.2275, 0.2197, 0.3427], ["Te", "4e", 0, 0.8664, 0.25], ["Te", "8f", 0.1368, 0.2035, 0.0534], ["O", "8f", 0.0815, 0.0908, 0.3545], ["O", "8f", 0.1133, 0.1037, 0.6411], ["O", "8f", 0.1971, 0.388, 0.1863], ["O", "8f", 0.2355, 0.5179, 0.4624]], "relaxed_in": "r²SCAN", "starting_structure": "a measured one from the Crystallography Open Database"}, "ground_state": {"method": "r²SCAN", "program": "dft", "energy_above_hull_meV_per_atom": 0, "magnetic_order": "none"}, "notes_on_the_results": {"notes": ["Its lines under 50 cm⁻¹ aren't counted among the strongest, in the shares or in the efficiencies. They lie close to the laser's own line, and their areas go nearly as the inverse square of an unsure frequency. As calculated, and in percent of the strongest line above 50 cm⁻¹, the area is 6 at 46 cm⁻¹.", "In the vibration at 718 cm⁻¹, with the largest move of an atom taken as 0.1 Å, the first-order changes of length include −0.02 to +0.11 Å for Te–O (1.88 to 2.09 Å long, and changing most at 1.89) and −0.06 to −0.01 Å for Zn–O (2.00 to 2.20 Å long, and changing most at 2.02).", "For the three strongest lines above 50 cm⁻¹, the sites with at least 15% of the kinetic energy are: O3 (74%) in the Ag line at 718 cm⁻¹; O2 (42%), O4 (22%) and O1 (16%) in the Ag line at 344 cm⁻¹; O4 (79%) in the Ag line at 640 cm⁻¹. An element's sites are numbered in the structure's order.", "A separate calculation of its harmonic spectrum, by frozen waves, found no imaginary mode at its own wavevectors."]}, "run_times": {"this_property": ["r²SCAN DFPT Γ-point phonons, permittivity and Born charges with their ground state (26 atoms, 24 k-points, further k-points of its own for the field's response): 78 s on 16 vCPUs (Intel Xeon).", "r²SCAN DFPT Raman tensors and χ⁽²⁾ with their ground state (26 atoms, 18 k-points, 32-point k-mesh for the density and further k-points of its own for the field's response): 1.8 min on 16 vCPUs (AMD EPYC).", "Together these used 50 vCPU-minutes."]}}